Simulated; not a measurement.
{"title": "A matched pair for the selective deposition of Mo: Mo(CO)₆, with no inhibitor, on O-covered Mo and on SiO₂", "precursor": "Mo(CO)₆ [hexacarbonylmolybdenum]", "co-reactant": "H₂ [hydrogen]", "series": ["Selective deposition: Mo(CO)₆ [hexacarbonylmolybdenum], with no inhibitor, on two surfaces. The first is each member in turn, and the second is amorphous SiO₂ with 4.1 OH per nm²", "Selective deposition: each precursor, with no inhibitor, on two surfaces. The first is Mo(110), with half a layer of O in threefold hollows (2×1), and the second is amorphous SiO₂ with 4.1 OH per nm²"], "method": "Plane-wave PAW DFT, on periodic slabs. Learned potentials quenched any glass and proposed the poses and paths, and r²SCAN+rVV10 refined the lowest, so it gives the structures, bond lengths and charges. The other functionals' energies are single points on those structures, with hybrids only where the slab has a gap. A lower pose or path may exist, and only a few sorts of first reaction were searched.", "known_errors": "Such calculations failed our test of whether they predict a measured selectivity. A kinetic rule, which we fixed beforehand, turned their energies into a call of growth on one surface, on the other, or with no selectivity. It was right for 22 of 50 published cases (44%), where always saying “no selectivity” is right for 25. Of the 25 selective cases it got 6 and had 3 backwards, and it called 9 of the other 25 selective. Where all the functionals agreed it was right for 19 of 38. On 24 further cases it got 11, as does that same guess. This tests the slabs, the energies and that rule together, and says nothing of any one energy's accuracy. The simpler comparisons of rates that are given here weren't tested themselves, and neither they nor the methods' agreement should be read as a forecast of whether or where a film grows. Each surface is one small, ideal patch, which is taken to stay as it is. A rate is that of the most reactive site that was found, however scarce, so a face with few such sites can seem as reactive as one with many. Steps, grain boundaries, dirt, later reactions, the precursor's decomposition in the gas and the growth of nuclei are left out, so a ratio of first steps' rates isn't a film's selectivity. This method's transition states missed our check against measurements: r²SCAN+rVV10 put 18 of 19, mostly of small molecules on silicon and metals, lower against the gas than experiments do, and was off by 0.38 eV on average (76% of their mean size, or 3.7 decades in a rate at 250 °C), and rev-vdW-DF2 by 0.30 eV (59%). A second check judged r²SCAN+rVV10's mean errors by pass marks that we fixed beforehand. Its measurements are mostly of small molecules, and its desorptions mostly of weakly bound ones, near 200 K. The 55 free-energy barriers to desorption from metals were 22% off, mostly too high, which passes, but is no better than guessing one value for all (rev-vdW-DF2 was 30% off, mostly too low, and misses). Without Au and Ag r²SCAN+rVV10's error is 32%, which would miss. The 31 on bare oxides and graphite were 18% off, which passes (rev-vdW-DF2 was 29% off, and misses). The 20 prefactors of desorption were 1.5 decades off, mostly too high, which only just passes, but is no better than guessing one value for all. The 16 free-energy barriers to a first reaction on metals were 26% off, mostly too low, which misses (rev-vdW-DF2 was 26% off, mostly too low, and misses). The 14 free-energy barriers to a layer's decomposition on metals were 51% off, mostly too high, which misses, and is no better than guessing one value for all (rev-vdW-DF2 was 50% off, and misses). The worst was four times too high, in a perfect layer that left its fragments no free site, and 3 more layers gave no value. The 10 chances that a precursor reacts at a collision were 4.2 decades off, too high in 8, which misses, and is no better than guessing one value for all (rev-vdW-DF2 was 4.0 decades off, too high in 8, and misses). About half of those references are our estimates from the dose that saturates a face, whereas the calculation is for its best site. The 12 chances that H₂ or CH₄ reacts at a collision with a metal were 1.6 decades off, too high in 12, which passes (rev-vdW-DF2 was 1.0 decades off, too high in 10, and passes). The 43 full layers' densities were 27% off, which misses. On metals the outcome was right for 42 of 43 molecules that react on heating, and 18 of 27 that leave whole, which misses. Another 5 of its slowest cases hadn't ended. No rate was checked for a precursor of Mo, Ru or Hf, on a native oxide, or for any precursor on a layer. The SiO₂ slab isn't in its lowest form. The values here count from the slab as it was prepared, unless they say otherwise.", "definitions": "Energies are electronic ones, in eV, with no zero-point term. A binding energy, a top and a reaction energy count from the surface and the molecule apart, and are negative where they lie lower. A reaction's top is its highest saddle, or what stands in for one, and its products may lie higher still. Its barrier is that top above the whole molecule's bound state, as it's given. No barrier was searched between that state and the gas or a path's start, so the desorption barrier is taken as the binding's size. A reaction's values are those of the site where its path was followed, and its product may lie lower at another. A table of the fastest reaction's rates takes each method's own fastest at each temperature. A star marks what is bound to the surface, and ·H a molecule or ligand that has taken up a hydrogen.", "rates": {"about": "Rates are by transition-state theory, from each named method's energies on r²SCAN+rVV10's structures, with a value for each temperature. The spread is the range of the methods' logarithms. rev-vdW-DF2 and optB88-vdW are close kin, so their agreement shows little. Gases are ideal, with their translation, rigid rotation, symmetry number and spin. Calculated vibrations are r²SCAN+rVV10's harmonic ones, of the whole molecule and of the surface's light atoms that it engages. A small imaginary one counts as real, and any under 50 cm⁻¹ is raised to that. Estimated vibrations come from a rule of ours, which turns a gas's rigid motions into soft vibrations and is fitted to calculated ones, so their prefactors are only typical ones. On 919 calculated states, most of them outside that fit, it misses the free energy's thermal part by 12% on average (about 13-fold in a rate at 280 °C), and by far more with bulky ligands, so it's shifted to match a like calculated state where there is one. Every site is taken to cover 0.2 nm², to match the calculated one, to ignore its neighbours and to trap each molecule that strikes it while it's empty. Desorption follows from that by detailed balance. “At once” marks a constant over kT/h, about 10¹³ s⁻¹, where this theory fails and no spread is given. A reaction's rate is how fast an unreacted site is converted for good, if that were its only reaction. A product can fall back until its by-product leaves, or until a further step uses it up, which is assumed to take a second. Only the time that a site spends unreacted is counted, so a rate can exceed that step's. A reaction with no barrier, whose product lies below the bound molecule, is taken straight from the gas, with no wait as that molecule, so its rate is an upper limit. An H atom that splits off an arriving molecule on a metal is assumed not to return. The rate includes the wait for a molecule, so it can't exceed the collisions, and methods that all reach that limit may still differ on the barrier. Tunnelling, other conformers and a weakly bound molecule's free gliding are left out, so the spread isn't the whole error. These are single steps on an ideal face, and not rates of growth.", "celsius": [150, 250, 350], "pressures_Pa": {"precursor": 10, "co-reactant": 100}}, "surfaces": {"O-covered Mo": {"is": "Mo(110), with half a layer of O in threefold hollows (2×1)", "note": "The pattern of O is borrowed from W(110).", "work_function_eV": {"r²SCAN+rVV10": 5.17}}, "SiO₂": {"is": "amorphous SiO₂ with 4.1 OH per nm²", "note": "This is one patch of 1.5 nm² of one glass, whose sites differ from each other and from other patches'. It has strained small rings, and hollows about 5 Å deep.", "slab's_band_edges_from_the_vacuum_eV": {"r²SCAN+rVV10": {"highest_filled": -8.15, "lowest_empty": -1.93}, "HSE06-D3(BJ)": {"highest_filled": -9.09, "lowest_empty": -1.75}}}}, "precursor_on_the_clean_surfaces": {"O-covered Mo": {"cell": "1.12 nm², 72 atoms before the gas, 3×3 k-points and 540 eV", "whole_molecule": {"held_by": "3 bonds between its C and the face's Mo, 2 bonds between its O and the face's Mo and 1 bond between its Mo and the face's Mo", "shortest_distances_Å": {"its C to the face's Mo": 1.99, "its O to the face's Mo": 2.22, "its Mo to the face's Mo": 3.29}, "its_most_stretched_bond": "Mo–C, by 15%", "bader_charge_of_the_bound_molecule_e": -0.84, "binding_energy_eV": {"r²SCAN+rVV10": -0.89, "rev-vdW-DF2": -0.52, "optB88-vdW": -0.56, "spread": "0.37 eV (42%)"}, "vibrations": "calculated", "desorption": {"log10_prefactor_per_second_at_250_C": 18.7, "log10_rate_constant_per_second": {"r²SCAN+rVV10": [8.7, 10.7, 11.9], "rev-vdW-DF2": ["at once", "at once", "at once"], "optB88-vdW": [12.7, "at once", "at once"]}}}, "fastest_reaction_by_r²SCAN+rVV10_at_250_C": {"equation": "Mo(CO)₆ → Mo(CO)₅* + CO*", "doubts": ["Some of these results are doubtful; see the notes after them."], "sort": "scission of its Mo–CO bond", "bader_charge_of_the_gas's_atoms_at_its_end_e": -1.11, "reaction_energy_eV": {"r²SCAN+rVV10": -1.22, "rev-vdW-DF2": -0.83, "optB88-vdW": -0.75, "spread": "0.47 eV (39%)"}, "vibrations": "calculated", "notes_on_the_results": {"doubts": ["No barrier was found on the path to its product. By r²SCAN+rVV10 at 250 °C its product mostly falls back, so its rate rests on the assumed further step, and would be higher if that is quicker, as when its parts move apart on the metal or one of them desorbs."]}}, "log10_rate_of_the_fastest_reaction_per_site_per_second": {"r²SCAN+rVV10": [-1.2, -4.0, -5.8], "rev-vdW-DF2": [-5.9, -7.8, -9.0], "optB88-vdW": [-6.9, -8.5, -9.6], "spread": [5.7, 4.5, 3.8]}}, "SiO₂": {"cell": "1.45 nm², 101 atoms before the gas, 1×1 k-points and 540 eV", "whole_molecule": {"held_by": "2 hydrogen bonds between its O and the face's H", "shortest_distances_Å": {"its O to the face's H": 1.9}, "bader_charge_of_the_bound_molecule_e": 0.0, "binding_energy_eV": {"r²SCAN+rVV10": -0.76, "rev-vdW-DF2": -0.64, "optB88-vdW": -0.95, "HSE06-D3(BJ)": -0.89, "ωB97M-V": -0.78, "spread": "0.31 eV (41%)"}, "vibrations": "calculated", "desorption": {"log10_prefactor_per_second_at_250_C": 17.6, "log10_rate_constant_per_second": {"r²SCAN+rVV10": [9.9, 11.4, 12.3], "rev-vdW-DF2": [11.3, 12.5, "at once"], "optB88-vdW": [7.5, 9.5, 10.8], "HSE06-D3(BJ)": [8.3, 10.1, 11.3], "ωB97M-V": [9.6, 11.1, 12.2], "spread": [3.8, 3.0, null]}}}, "fastest_reaction_by_r²SCAN+rVV10_at_250_C": {"equation": "Mo(CO)₆ → Mo(CO)₅* + CO", "sort": "loss of its CO to the gas", "lengths_at_its_top_Å": {"Mo–C, parting": 3.02, "Mo–O, forming": 2.88}, "barrier_eV": {"r²SCAN+rVV10": 1.13, "rev-vdW-DF2": 1.16, "optB88-vdW": 1.09, "HSE06-D3(BJ)": 1.14, "ωB97M-V": 0.99, "spread": "0.17 eV (15%)"}, "top_eV": {"r²SCAN+rVV10": 0.37, "rev-vdW-DF2": 0.52, "optB88-vdW": 0.14, "HSE06-D3(BJ)": 0.25, "ωB97M-V": 0.22, "spread": "0.38 eV (103%)"}, "reaction_energy_with_the_by_product_in_the_gas_eV": {"r²SCAN+rVV10": 0.25, "rev-vdW-DF2": 0.41, "optB88-vdW": 0.06, "HSE06-D3(BJ)": 0.16, "ωB97M-V": 0.05, "spread": "0.36 eV (144%)"}, "desorption_barrier_of_the_by_product_eV": {"r²SCAN+rVV10": 0.11, "rev-vdW-DF2": 0.09, "optB88-vdW": 0.14, "HSE06-D3(BJ)": 0.12, "ωB97M-V": 0.11, "spread": "0.05 eV (45%)"}, "vibrations": "calculated", "log10_prefactor_per_second_at_250_C": 13.3}, "log10_rate_of_the_fastest_reaction_per_site_per_second": {"r²SCAN+rVV10": [-5.7, -4.7, -4.0], "rev-vdW-DF2": [-7.4, -6.1, -5.2], "optB88-vdW": [-2.9, -2.5, -2.1], "HSE06-D3(BJ)": [-4.2, -3.5, -3.0], "ωB97M-V": [-3.8, -3.2, -2.7], "spread": [4.5, 3.6, 3.1]}}}, "co_reactant_on_the_clean_surface": {"O-covered Mo": {"cell": "1.12 nm², 72 atoms before the gas, 3×3 k-points and 540 eV", "whole_molecule": {"held_by": "2 bonds between its H and the face's Mo", "shortest_distances_Å": {"its H to the face's Mo": 1.92}, "its_most_stretched_bond": "H–H, by 14%", "bader_charge_of_the_bound_molecule_e": -0.11, "binding_energy_eV": {"r²SCAN+rVV10": -0.11, "rev-vdW-DF2": -0.03, "optB88-vdW": 0.02, "spread": "0.13 eV (118%)"}, "vibrations": "calculated", "desorption": {"log10_rate_constant_per_second": {"r²SCAN+rVV10": ["at once", "at once", "at once"], "rev-vdW-DF2": ["at once", "at once", "at once"], "optB88-vdW": ["at once", "at once", "at once"]}}}, "fastest_reaction_by_r²SCAN+rVV10_at_250_C": {"equation": "H₂ → H* + H*, on the face's metal atoms", "doubts": ["Some of these results are doubtful; see the notes after them."], "sort": "scission of its H–H bond on the face's metal atoms", "lengths_at_its_top_Å": {"H–H, parting": 1.01}, "bader_charge_of_the_gas's_atoms_at_its_end_e": -0.85, "barrier_eV": {"r²SCAN+rVV10": 0.01, "rev-vdW-DF2": 0.04, "optB88-vdW": 0.07, "spread": "0.06 eV"}, "top_eV": {"r²SCAN+rVV10": -0.1, "rev-vdW-DF2": 0.01, "optB88-vdW": 0.09, "spread": "0.19 eV (190%)"}, "reaction_energy_eV": {"r²SCAN+rVV10": -0.94, "rev-vdW-DF2": -0.77, "optB88-vdW": -0.67, "spread": "0.27 eV (29%)"}, "vibrations": "calculated", "notes_on_the_results": {"doubts": ["By r²SCAN+rVV10 at 250 °C its H could return within a second, so its rate holds only if that H is carried off."]}}, "log10_rate_of_the_fastest_reaction_per_site_per_second": {"r²SCAN+rVV10": [5.0, 4.7, 4.6], "rev-vdW-DF2": [3.7, 3.7, 3.7], "optB88-vdW": [2.7, 2.9, 3.0], "spread": [2.3, 1.8, 1.6]}, "other_reactions": [{"equation": "H₂ → H* + H*, with one H going to the face's O", "r²SCAN+rVV10": {"top_eV": 0.58, "reaction_energy_eV": -0.32}, "notes_on_the_results": {"doubts": ["At 250 °C its product mostly falls back."]}}]}}, "co_reactant_on_what_the_precursor_leaves_at_250_C": {"SiO₂": {"the_fragment": "It's the product of Mo(CO)₆ → Mo(CO)₅* + CO. The fragment is taken as given. By r²SCAN+rVV10 at 250 °C and 10 Pa it forms at 10^-4.7 s⁻¹ for each site. An atom that is called the face's may be the fragment's.", "cell": "1.45 nm², 112 atoms before the gas, 1×1 k-points and 540 eV", "doubts": ["Some of these results are doubtful; see the notes after them."], "whole_molecule": {"held_by": "no bond or hydrogen bond, going by distances", "shortest_distances_Å": {"its H to the face's Si": 3.43}, "bader_charge_of_the_bound_molecule_e": 0.0, "binding_energy_eV": {"r²SCAN+rVV10": -0.07, "rev-vdW-DF2": -0.12, "optB88-vdW": -0.1, "HSE06-D3(BJ)": -0.1, "ωB97M-V": -0.05, "spread": "0.07 eV"}, "vibrations": "calculated", "desorption": {"log10_prefactor_per_second_at_250_C": 11.3, "log10_rate_constant_per_second": {"r²SCAN+rVV10": [11.5, 11.5, 11.5], "rev-vdW-DF2": [10.9, 11.0, 11.0], "optB88-vdW": [11.2, 11.2, 11.2], "HSE06-D3(BJ)": [11.1, 11.2, 11.2], "ωB97M-V": [11.7, 11.7, 11.6], "spread": [0.8, 0.7, 0.6]}}}, "fastest_reaction_by_r²SCAN+rVV10_at_250_C": {"equation": "Mo(CO)₅* + H₂ → Mo(CO)₅(H₂), which leaves the face", "sort": "displacement of the whole fragment from the face", "lengths_at_its_top_Å": {"Mo–O, parting": 3.05, "Mo–H, forming": 2.65}, "barrier_eV": {"r²SCAN+rVV10": 0.42, "rev-vdW-DF2": 0.44, "optB88-vdW": 0.45, "HSE06-D3(BJ)": 0.39, "ωB97M-V": 0.41, "spread": "0.06 eV (14%)"}, "top_eV": {"r²SCAN+rVV10": 0.35, "rev-vdW-DF2": 0.31, "optB88-vdW": 0.36, "HSE06-D3(BJ)": 0.29, "ωB97M-V": 0.36, "spread": "0.07 eV (20%)"}, "reaction_energy_with_the_by_product_in_the_gas_eV": {"r²SCAN+rVV10": 0.83, "rev-vdW-DF2": 0.69, "optB88-vdW": 1.06, "HSE06-D3(BJ)": 0.88, "ωB97M-V": 0.79, "spread": "0.37 eV (45%)"}, "desorption_barrier_of_the_by_product_eV": {"r²SCAN+rVV10": 0.82, "rev-vdW-DF2": 0.72, "optB88-vdW": 0.97, "HSE06-D3(BJ)": 0.97, "ωB97M-V": 0.81, "spread": "0.25 eV (30%)"}, "vibrations": "calculated", "log10_prefactor_per_second_at_250_C": 10.7}, "log10_rate_of_the_fastest_reaction_per_site_per_second": {"r²SCAN+rVV10": [0.0, 1.2, 1.9], "rev-vdW-DF2": [0.7, 1.6, 2.2], "optB88-vdW": [-2.5, -0.1, 1.4], "HSE06-D3(BJ)": [-0.3, 1.5, 2.3], "ωB97M-V": [0.1, 1.2, 1.9], "spread": [3.2, 1.7, 0.9]}, "other_reactions": [{"equation": "Mo(CO)₅* + H₂ → Mo(CO)₄(H₂)* + CO", "doubts": ["Some of these results are doubtful; see the notes after them."], "r²SCAN+rVV10": {"top_eV": 1.08, "reaction_energy_with_the_by_product_in_the_gas_eV": 0.98}, "notes_on_the_results": {"doubts": ["Its saddle is DFT's version of a proposed path's top, and wasn't joined to the reactants and the product, so a higher one may lie on the way."]}}], "notes_on_the_results": {"doubts": ["D3's coefficients for Mo switch near these structures, by a step of about 0.08 eV for each such atom, so HSE06-D3(BJ)'s values are less sure."]}}}, "comparison": {"about": "These are calculated steps on ideal slabs, and no forecast of whether or where a film grows, even where the methods agree. A rule that we built on such steps called 22 of 50 published cases of selective deposition rightly (44%), where always saying “no selectivity” gets 25. What follows comes from the same states as the rates above. The precursor's uptake is how often an empty site gains it for at least a second. Where the bound molecule stays that long, every collision is assumed to count, less any that a calculated saddle before that state turns back. Otherwise it's the collisions times the chance of its likeliest reaction that leaves its central atom there. It has a range where a product can fall back or carry that atom off, or where the whole molecule, if it ignored its neighbours, would fill most sites but leaves within a second, as the further step that uses that state up takes a second or no time. Where r²SCAN+rVV10 has a by-product leave within that second, its calculated exit is the further step, and gives no range.", "log10_of_the_precursor's_uptake_on_O-covered Mo_over_that_on_SiO₂": {"r²SCAN+rVV10": ["4.4 to 9.9", "0.7 to 8.8", "-1.8 to 8.1"], "rev-vdW-DF2": ["1.5 to 11.6", "-1.6 to 10.2", "-3.8 to 9.0"], "optB88-vdW": ["-3.9 to 7.1", "-6.1 to 6.5", "-7.5 to 5.5"], "spread": [8.3, 6.8, 5.7]}, "at_250_C": "By r²SCAN+rVV10, on O-covered Mo the precursor is taken up by reacting (Mo(CO)₆ → Mo(CO)₅* + CO*), at about 10^-4 s⁻¹, or at about 10^4 s⁻¹ if that product, which can fall back, is used up at once. On O-covered Mo DFT didn't search for a barrier on the way to that path's start, so the rate may be too high. On SiO₂ the precursor is taken up by reacting (Mo(CO)₆ → Mo(CO)₅* + CO), at about 10^-5 s⁻¹. Its calculated uptake is left undecided between the two by all 3 methods."}, "run_times": {"about": "Measured hours of all the calculations that this pair draws on, most of which other records share. A card is a GPU.", "programs": ["dft", "dft", "PET-MAD-S 1.6.0", "simple-dftd3 1.7"], "r²SCAN+rVV10": {"core_hours": 647.15}, "rev-vdW-DF2": {"core_hours": 50.73}, "optB88-vdW": {"core_hours": 35.69}, "HSE06-D3(BJ)": {"core_hours": 7.72, "card_hours": 0.04}, "ωB97M-V": {"core_hours": 40.62, "card_hours": 0.08}, "searches, and other runs": {"core_hours": 133.47, "card_hours": 0.1}}}